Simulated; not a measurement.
{"formula": "LiH3As2O7", "space_group": "C2/m", "property": "Seebeck coefficient against doping and temperature", "of": {"carriers": "holes"}, "method": {"name": "Boltzmann equation at a constant relaxation time, on HSE06's bands with spin–orbit coupling", "program": "The DFT code and BoltzTraP2 26.3.1", "known_error": "In our only tests with gaps over 1 eV in r²SCAN, on three oxides and TiCoSb, whose gaps reach 2.2 eV, it fell short of all 14 measured coefficients, typically by a third. Our tests had bands that were fitted to HSE06's levels at fewer k-points."}, "notes": ["Each mass is that of one parabolic band with as many holes and the same conductivity or Seebeck coefficient.", "The values without an axis are for grains of all orientations side by side. In so low a symmetry the axes are the conductivity's principal ones, which are found anew at each doping and temperature.", "While one sign of carrier conducts, the coefficient depends on how the relaxation time changes with energy, and not on its length. The second set of values has scattering in proportion to the density of states, which in doped crystals missed measurements by more, nearly always falling short, and sometimes had the wrong sign.", "Doping only moves the Fermi level in the static crystal's bands, which is crude at 10²¹ per cm³. Phonon drag and polarons are left out, and whether the crystal can be so doped or so heated isn't calculated.", "The remaining notes are on the crystal's structure and ground state.", "The gap in r²SCAN is typically 20 to 30% too narrow, by our tests."], "caution": "Some of these results are doubtful; see the notes after them.", "structure": {"cell": {"a": 11.465, "b": 9.175, "c": 5.62, "beta": 115.52}, "sites": [["Li", "4g", 0, 0.1512, 0], ["H", "4i", 0.3121, 0, 0.6743], ["H", "8j", 0.1309, 0.1522, 0.5058], ["As", "4h", 0, 0.3472, 0.5], ["As", "4i", 0.2707, 0, 0.0443], ["O", "4i", 0.1336, 0, 0.0674], ["O", "4i", 0.2325, 0, 0.7106], ["O", "4i", 0.4233, 0, 0.5902], ["O", "8j", 0.0747, 0.2197, 0.3709], ["O", "8j", 0.1368, 0.346, 0.8389]], "relaxed_in": "r²SCAN", "starting_structure": "a measured one from the Crystallography Open Database"}, "values": {"net_doping_per_cm3": [1e+18, 1e+19, 1e+20, 1e+21], "seebeck_coefficient_microvolt_per_K": {"300 K": [728, 530, 333, 151], "600 K": [834, 636, 438, 246], "900 K": [886, 688, 490, 294]}, "seebeck_coefficient_with_scattering_by_density_of_states_microvolt_per_K": {"300 K": [660, 462, 264, 78], "600 K": [769, 571, 373, 182], "900 K": [835, 636, 438, 245]}, "seebeck_coefficient_by_axis_microvolt_per_K": {"best conducting": {"300 K": [727, 528, 332, 146], "600 K": [816, 618, 420, 226], "900 K": [866, 668, 470, 274]}, "second": {"300 K": [705, 506, 310, 184], "600 K": [864, 666, 468, 274], "900 K": [900, 702, 503, 306]}, "third": {"300 K": [759, 561, 364, 131], "600 K": [839, 641, 444, 257], "900 K": [907, 709, 511, 317]}}, "conductivity_over_relaxation_time_1e18_per_ohm_m_s": {"300 K": [0.0027, 0.027, 0.26, 2.0], "600 K": [0.0014, 0.014, 0.13, 1.2], "900 K": [0.001, 0.01, 0.1, 0.97]}, "conductivity_over_relaxation_time_by_axis_1e18_per_ohm_m_s": {"best conducting": {"300 K": [0.0045, 0.045, 0.43, 3.4], "600 K": [0.0021, 0.021, 0.21, 1.8], "900 K": [0.0014, 0.014, 0.14, 1.3]}, "second": {"300 K": [0.0019, 0.019, 0.19, 1.4], "600 K": [0.0011, 0.011, 0.11, 1.0], "900 K": [0.00091, 0.0091, 0.091, 0.89]}, "third": {"300 K": [0.0017, 0.017, 0.16, 1.3], "600 K": [0.0009, 0.009, 0.089, 0.81], "900 K": [0.00072, 0.0072, 0.072, 0.69]}}, "fermi_level_below_the_valence_band_top_eV": {"300 K": [-0.17, -0.11, -0.05, 0.02], "600 K": [-0.4, -0.28, -0.16, -0.04], "900 K": [-0.65, -0.47, -0.3, -0.11]}, "conductivity_mass_in_electron_masses": {"300 K": [10, 11, 11, 14], "600 K": [21, 21, 21, 23], "900 K": [28, 28, 28, 29]}, "seebeck_mass_in_electron_masses": {"300 K": [6.1, 6.2, 6.2, 6.2], "600 K": [7.0, 7.0, 7.0, 7.1], "900 K": [7.0, 7.0, 7.0, 7.0]}, "highest_power_factor_over_relaxation_time_1e10_W_per_m_K2_s": {"300 K": 4.8, "600 K": 7.5, "900 K": 8.4}, "doping_at_that_power_factor_per_cm3": {"300 K": 7e+20, "600 K": 1e+21, "900 K": 1e+21}, "seebeck_coefficient_at_that_power_factor_microvolt_per_K": {"300 K": 182, "600 K": 246, "900 K": 294}, "gap_of_these_bands_eV": 5.72}, "ground_state": {"method": "r²SCAN", "program": "dft", "energy_above_hull_meV_per_atom": 0, "magnetic_order": "none"}, "notes_on_the_results": {"notes": ["The holes are so heavy that they may hop rather than move in bands, which the calculation assumes.", "HSE06's levels were calculated at every k-point. A rough fit to them, from r²SCAN's bands, served only to choose the first of those k-points.", "The bands have a gap of 5.72 eV, against a gap of 4.44 eV in r²SCAN with spin–orbit coupling.", "Within 0.3 eV of their top, the valence bands have maxima at the zone-boundary point k = (0, 0, 0.5) (one valley), at a point near k = (0, 0.37, 0.5) (2 valleys, 0.10 eV lower), at a point near k = (0, 0.57, 0) (2 valleys, 0.11 eV lower), at the zone-boundary point k = (1, 0, −0.5) (one valley, 0.16 eV lower) and further off at other points. Here k is in the reciprocal axes of the conventional cell. Valleys with a barrier of under 15 meV between them count as one. Where two bands cross, the interpolation can make the crossing look like a valley.", "The sums count the calculated bands' states within 1.2 eV of the band edges, with BoltzTraP2's limit on the Fermi function's argument (fd._FD_XMAX) set to 60. For the second set, our script finds the mean squared velocity at each energy in bins of 0.005 meV, on up to eight randomly shifted k-meshes.", "BoltzTraP2 interpolated the bands from 98 k-points that symmetry leaves distinct, and misses further points near the edges by about 3 meV. As a check, the sums were repeated with those further points in the interpolation, with other random shifts. That changes the given tables of Seebeck coefficients and conductivities by 8% or less, with a coefficient's size taken as at least 86 μV/K and at most 500.", "The highest power factor is sought among the dopings of 10¹⁷ to 10²¹ per cm³ that give the coefficient the carriers' own sign, and leave the Fermi level within 0.5 eV of the gap. At 600 and 900 K it is still rising at one of those limits."]}, "run_times": {"this_property": ["r²SCAN+SOC single point with band energies, 5 runs (26 atoms, 36 k-points): from 21 s (bands at 8 k-points) to 76 s (bands at 91 k-points) on 16 vCPUs (Intel Xeon), summing to 3.1 min.", "Gaussian-process model of a hybrid's correction to the bands, 3 runs: 1 s each on 4 vCPUs (AMD EPYC), summing to 3 s.", "HSE06+SOC single point with band energies, 3 runs (26 atoms, 18 k-points, light settings): from 2.5 min to 4.8 min (both of those: bands at 9 k-points) on 16 vCPUs (Intel Xeon), summing to 11 min.", "HSE06+SOC single point with band energies, 2 runs (26 atoms, 18 k-points, bands at 69 k-points, light settings): 12 to 23 min each on 16 vCPUs (Intel Xeon).", "BoltzTraP2, band interpolation and Boltzmann transport, 2 runs (26 atoms, 14 bands): 33 s (98 irreducible k-points) and 35 s (138 irreducible k-points) on 4 vCPUs (Intel Xeon).", "BoltzTraP2, band interpolation and search for valleys (26 atoms, 14 bands, 98 irreducible k-points): 3 s on 4 vCPUs (Intel Xeon).", "Together these used 13 vCPU-hours."]}}